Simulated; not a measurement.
{"material": "BaSnO₃/LaLuO₃ on LaLuO₃(001)", "family": "junctions of perovskite oxides", "design": {"substrate": "LaLuO3", "face": "001", "first": "BaSnO3", "second": "LaLuO3"}, "junction": "BaSnO₃/LaLuO₃ on LaLuO₃(001)", "structure": "perovskite", "substrate": "LaLuO₃", "face": "(001)", "method": {"program": "dft", "version": "0.2.0 for most permittivities and relaxations of superlattices", "settings": "PAW at 520 eV. Each layer is relaxed in r²SCAN as a strained bulk crystal. Its band edges are those of a dielectric-dependent hybrid, which is PBE0 with its share of exact exchange set once to the inverse of the layer's electronic permittivity in r²SCAN. r²SCAN adds the shifts from a finer k-mesh and from spin–orbit coupling. The potentials at the atoms of an r²SCAN superlattice line up the two layers, whose middles are held while the interfaces relax, and the barriers are the mean of its two interfaces'."}, "check_against_measurements": {"summary": "The barrier for holes was compared with five measured junctions (Schafranek et al., 2011; Treske et al., 2015; Baniecki et al., 2017; Kim et al., 2019; Hoffmann et al., 2026), which are too few for a verdict. Two of the five are photoemission values that their authors think 0.3 and 0.4 eV too small, and two more junctions were left out since laboratories disagree. Its mean error was 0.58 eV in a value, more than the measured values' mean size of 0.34 eV, and 0.43 eV in a change between two junctions, which beats predicting no change (0.73 eV) only through one of the five. Two barriers calculated as 1.1 eV were measured as 0.16 and 0.30 eV, and one calculated as −0.54 eV as 0.15 eV. HSE06, which hadn't been chosen beforehand, did better on the same five, with 0.37 eV in a value and 0.16 eV in a change. The barrier for electrons did worse than predicting no change, with a mean error of 1.2 eV on six junctions, whose values were derived from valence offsets and gaps, or from tunnelling fits that their authors call underestimates (Kim et al., 2017 and 2019; Cho et al., 2021). Alloys and the gaps are unchecked.", "properties": {"barrier for holes": {"bar": "missed, with too few cases, an error in a change of 0.43 eV, against a bar of 0.35 and 0.73 for predicting no change, and an error in a value of 0.58 eV, against a bar of 0.17", "least_change_taken_as_resolved": "0.75 eV"}}, "failed": {"barrier for electrons": "an error in a change of 0.83 eV, against a bar of 0.13 and 0.27 for predicting no change"}}, "warnings": "An alloy is one small ordered cell, the interfaces are undoped, and the atoms don't vibrate. Whether a layer could be grown, or would relax its strain, separate or take another structure, is untested. Each bulk layer keeps a centre of inversion, so a ferroelectric is calculated unpolarised. The superlattice's free planes can polarise. In five junctions with a titanate, barring their moves in the plane changed the r²SCAN line-up by up to 0.05 eV. Relaxed in the DFT code's r²SCAN, eleven alloys' lattice constants lay from 0.1% below to 0.8% above the interpolated ones, so an alloy's strains can be out by that much. Two B cations in equal amounts are in rock-salt order, whose gap may be far from a random alloy's. The layers share an AO plane at one interface and a BO₂ plane at the other, and the barriers are the mean of the two. Those planes leave no charge even where the cations' valences differ, so any electron gas is left out.", "definitions": "The barrier for electrons is the second layer's conduction edge less the first's, and that for holes is the first's valence edge less the second's. Of the four methods, the last is the result, and the only one that the check against measurements speaks of. The substrate only sets the lattice in the plane. Strain is positive under tension, against a lattice that in an alloy is interpolated linearly between calculated ones.", "barriers_from_the_first_layer_into_the_second_eV": {"r²SCAN": {"electrons": 3.962, "holes": -0.714}, "HSE06": {"electrons": 4.538, "holes": -0.573}, "dielectric-dependent hybrid": {"electrons": 4.576, "holes": -0.559}, "that hybrid with spin–orbit coupling": {"electrons": 4.577, "holes": -0.767}}, "calculated_alignment": "staggered (type II)", "layers": [{"material": "BaSnO₃", "is_an_ordered_model_of_an_alloy": false, "strains_along_the_cell_vectors_in_the_plane_percent": [1.25, 1.25], "principal_strains_in_the_plane_percent": [1.25, 1.25], "strain_along_the_growth_percent": -0.74, "mean_bonds_A": {"Sn–O": 2.078}, "mean_B_O_B_angles_degrees": {"in the plane": 180.0, "across the plane": 180.0}, "electronic_permittivity_r2scan": 4.42, "share_of_exact_exchange": 0.226, "orbitals_of_the_edges_r2scan": {"valence": {"O 2p": 1.0}, "conduction": {"O 2s": 0.26, "Sn 5s": 0.687, "Ba 5s": 0.006, "Ba 6s": 0.046}}, "gap_eV": {"r²SCAN": 1.339, "HSE06": 2.276, "dielectric-dependent hybrid": 2.75, "that hybrid with spin–orbit coupling": 2.752}, "structure_before_relaxing_A": {"symbols": ["O", "O", "O", "O", "O", "O", "O", "O", "O", "O", "O", "O", "Sn", "Sn", "Sn", "Sn", "Ba", "Ba", "Ba", "Ba"], "cell": [[5.915, 0.0, 0.0], [0.0, 5.915, 0.0], [0.0, 0.0, 8.200669]], "positions": [[1.330875, 1.626625, -0.205013], [4.288375, 1.330875, 0.205013], [1.626625, 4.584125, -0.205013], [4.584125, 4.288375, 0.205013], [0.295756, 0.0, 2.050167], [2.661744, 2.9575, 2.050167], [1.330875, 1.626625, 4.305347], [4.288375, 1.330875, 3.895322], [1.626625, 4.584125, 4.305347], [4.584125, 4.288375, 3.895322], [-0.295756, 0.0, 6.150502], [3.253256, 2.9575, 6.150502], [0.0, 0.0, 0.0], [2.9575, 2.9575, 0.0], [0.0, 0.0, 4.100334], [2.9575, 2.9575, 4.100334], [2.9575, 0.0, 2.050167], [0.0, 2.9575, 2.050167], [2.9575, 0.0, 6.150502], [0.0, 2.9575, 6.150502]]}, "structure_after_relaxing_A": {"symbols": ["O", "O", "O", "O", "O", "O", "O", "O", "O", "O", "O", "O", "Sn", "Sn", "Sn", "Sn", "Ba", "Ba", "Ba", "Ba"], "cell": [[5.915, 0.0, 0.0], [0.0, 5.915, 0.0], [0.0, 0.0, 8.200738]], "positions": [[1.478736, 1.478783, 8.200425], [4.436236, 1.478717, 0.000313], [1.478764, 4.436283, 8.200425], [4.436264, 4.436217, 0.000313], [-2.8e-05, -0.000344, 2.050184], [2.957528, 2.957156, 2.050184], [1.478736, 1.478783, 4.100682], [4.436236, 1.478717, 4.100056], [1.478764, 4.436283, 4.100682], [4.436264, 4.436217, 4.100056], [5.915028, 0.000344, 6.150553], [2.957472, 2.957844, 6.150553], [0.0, -0.0, -0.0], [2.9575, 2.9575, -0.0], [-0.0, 0.0, 4.100369], [2.9575, 2.9575, 4.100369], [2.957138, -0.000105, 2.050184], [0.000362, 2.957395, 2.050184], [2.957862, 0.000105, 6.150553], [-0.000362, 2.957605, 6.150553]]}}, {"material": "LaLuO₃", "is_an_ordered_model_of_an_alloy": false, "strains_along_the_cell_vectors_in_the_plane_percent": [0.0, 0.0], "principal_strains_in_the_plane_percent": [0.0, 0.0], "strain_along_the_growth_percent": 0.03, "mean_bonds_A": {"Lu–O": 2.211}, "warning": "The spin–orbit shift of a valence edge with Lu 4f in it is r²SCAN's, and is too large. In LaLuO₃ the DFT code gives 0.21 eV in r²SCAN, and 0.04 eV in the hybrid itself.", "mean_B_O_B_angles_degrees": {"in the plane": 143.3, "across the plane": 139.9}, "electronic_permittivity_r2scan": 4.36, "share_of_exact_exchange": 0.229, "orbitals_of_the_edges_r2scan": {"valence": {"O 2p": 0.685, "Lu 5p": 0.006, "Lu 4f": 0.269, "La 5p": 0.005, "La 5d": 0.026, "La 4f": 0.008}, "conduction": {"O 2p": 0.017, "Lu 5d": 0.306, "La 5d": 0.125, "La 4f": 0.551}}, "gap_eV": {"r²SCAN": 4.587, "HSE06": 6.241, "dielectric-dependent hybrid": 6.767, "that hybrid with spin–orbit coupling": 6.562}, "structure_before_relaxing_A": {"symbols": ["O", "O", "O", "O", "O", "O", "O", "O", "O", "O", "O", "O", "Lu", "Lu", "Lu", "Lu", "La", "La", "La", "La"], "cell": [[5.915, 0.0, 0.0], [0.0, 5.915, 0.0], [0.0, 0.0, 8.365]], "positions": [[1.330875, 1.626625, -0.209127], [4.288375, 1.330875, 0.209127], [1.626625, 4.584125, -0.209127], [4.584125, 4.288375, 0.209127], [0.295747, 0.0, 2.09125], [2.661753, 2.9575, 2.09125], [1.330875, 1.626625, 4.391627], [4.288375, 1.330875, 3.973373], [1.626625, 4.584125, 4.391627], [4.584125, 4.288375, 3.973373], [-0.295747, 0.0, 6.27375], [3.253247, 2.9575, 6.27375], [0.0, 0.0, 0.0], [2.9575, 2.9575, 0.0], [0.0, 0.0, 4.1825], [2.9575, 2.9575, 4.1825], [2.9575, 0.0, 2.09125], [0.0, 2.9575, 2.09125], [2.9575, 0.0, 6.27375], [0.0, 2.9575, 6.27375]]}, "structure_after_relaxing_A": {"symbols": ["O", "O", "O", "O", "O", "O", "O", "O", "O", "O", "O", "O", "Lu", "Lu", "Lu", "Lu", "La", "La", "La", "La"], "cell": [[5.915, 0.0, 0.0], [0.0, 5.915, 0.0], [0.0, 0.0, 8.367468]], "positions": [[1.164442, 1.797795, 7.836551], [4.121942, 1.159705, 0.530917], [1.793058, 4.755295, 7.836551], [4.750558, 4.117205, 0.530917], [0.707586, 0.289029, 2.091867], [2.249914, 3.246529, 2.091867], [1.164442, 1.797795, 4.714651], [4.121942, 1.159705, 3.652817], [1.793058, 4.755295, 4.714651], [4.750558, 4.117205, 3.652817], [5.207414, -0.289029, 6.275601], [3.665086, 2.668471, 6.275601], [0.0, 0.0, -0.0], [2.9575, 2.9575, -0.0], [0.0, 0.0, 4.183734], [2.9575, 2.9575, 4.183734], [3.028921, -0.263099, 2.091867], [-0.071421, 2.694401, 2.091867], [2.886079, 0.263099, 6.275601], [0.071421, 3.220599, 6.275601]]}}], "superlattice": {"thicknesses_A": {"BaSnO₃": 22.6, "LaLuO₃": 27.2}, "atoms_held": [1, 3, 6, 8, 11, 14, 17, 20, 23, 26, 29, 31, 34, 36, 39, 42, 45, 48, 51, 53, 56, 59, 63, 66, 70, 73, 76, 79, 82, 85, 89, 92, 95, 98, 102, 105, 108, 111, 115, 118], "structure_before_relaxing_A": {"symbols": ["O", "O", "O", "O", "O", "O", "O", "O", "O", "O", "O", "O", "O", "O", "O", "O", "O", "O", "O", "O", "O", "O", "O", "O", "O", "O", "O", "O", "O", "O", "O", "O", "O", "Sn", "Sn", "Sn", "Sn", "Sn", "Sn", "Sn", "Sn", "Sn", "Sn", "Sn", "Ba", "Ba", "Ba", "Ba", "Ba", "Ba", "Ba", "Ba", "Ba", "Ba", "Ba", "O", "O", "O", "O", "O", "O", "O", "O", "O", "O", "O", "O", "O", "O", "O", "O", "O", "O", "O", "O", "O", "O", "O", "O", "O", "O", "O", "O", "O", "O", "O", "O", "O", "O", "O", "O", "O", "O", "O", "Lu", "Lu", "Lu", "Lu", "Lu", "Lu", "Lu", "Lu", "Lu", "Lu", "Lu", "Lu", "Lu", "La", "La", "La", "La", "La", "La", "La", "La", "La", "La", "La", "La", "La"], "cell": [[5.915, 0.0, 0.0], [0.0, 5.915, 0.0], [0.0, 0.0, 49.746301]], "positions": [[1.478736, 1.478783, 49.745988], [1.478736, 1.478783, 8.200425], [1.478736, 1.478783, 16.401163], [4.436236, 1.478717, 8.201051], [4.436236, 1.478717, 16.401789], [1.478764, 4.436283, 49.745988], [1.478764, 4.436283, 8.200425], [1.478764, 4.436283, 16.401163], [4.436264, 4.436217, 8.201051], [4.436264, 4.436217, 16.401789], [5.914972, 5.914656, 2.050184], [5.914972, 5.914656, 10.250922], [5.914972, 5.914656, 18.45166], [2.957528, 2.957156, 2.050184], [2.957528, 2.957156, 10.250922], [2.957528, 2.957156, 18.45166], [1.478736, 1.478783, 4.100682], [1.478736, 1.478783, 12.30142], [1.478736, 1.478783, 20.502158], [4.436236, 1.478717, 4.100056], [4.436236, 1.478717, 12.300794], [4.436236, 1.478717, 20.501532], [1.478764, 4.436283, 4.100682], [1.478764, 4.436283, 12.30142], [1.478764, 4.436283, 20.502158], [4.436264, 4.436217, 4.100056], [4.436264, 4.436217, 12.300794], [4.436264, 4.436217, 20.501532], [2.8e-05, 0.000344, 6.150553], [2.8e-05, 0.000344, 14.351291], [2.957472, 2.957844, 6.150553], [2.957472, 2.957844, 14.351291], [2.957472, 2.957844, 22.552029], [-0.0, -0.0, 0.0], [-0.0, -0.0, 8.200738], [-0.0, -0.0, 16.401476], [2.9575, 2.9575, 8.200738], [2.9575, 2.9575, 16.401476], [-0.0, -0.0, 4.100369], [-0.0, -0.0, 12.301107], [-0.0, -0.0, 20.501845], [2.9575, 2.9575, 4.100369], [2.9575, 2.9575, 12.301107], [2.9575, 2.9575, 20.501845], [2.957138, 5.914895, 2.050184], [2.957138, 5.914895, 10.250922], [2.957138, 5.914895, 18.45166], [0.000362, 2.957395, 2.050184], [0.000362, 2.957395, 10.250922], [0.000362, 2.957395, 18.45166], [2.957862, 0.000105, 6.150553], [2.957862, 0.000105, 14.351291], [5.914638, 2.957605, 6.150553], [5.914638, 2.957605, 14.351291], [5.914638, 2.957605, 22.552029], [1.164442, 1.797795, 24.11298], [1.164442, 1.797795, 32.480447], [1.164442, 1.797795, 40.847916], [4.121942, 1.159705, 25.174814], [4.121942, 1.159705, 33.542282], [4.121942, 1.159705, 41.90975], [4.121942, 1.159705, 0.530917], [1.793058, 4.755295, 24.11298], [1.793058, 4.755295, 32.480447], [1.793058, 4.755295, 40.847916], [4.750558, 4.117205, 25.174814], [4.750558, 4.117205, 33.542282], [4.750558, 4.117205, 41.90975], [4.750558, 4.117205, 0.530917], [0.707586, 0.289029, 26.735764], [0.707586, 0.289029, 35.103232], [0.707586, 0.289029, 43.4707], [2.249914, 3.246529, 26.735764], [2.249914, 3.246529, 35.103232], [2.249914, 3.246529, 43.4707], [1.164442, 1.797795, 29.358548], [1.164442, 1.797795, 37.726016], [1.164442, 1.797795, 46.093484], [4.121942, 1.159705, 28.296714], [4.121942, 1.159705, 36.664182], [4.121942, 1.159705, 45.03165], [1.793058, 4.755295, 29.358548], [1.793058, 4.755295, 37.726016], [1.793058, 4.755295, 46.093484], [4.750558, 4.117205, 28.296714], [4.750558, 4.117205, 36.664182], [4.750558, 4.117205, 45.03165], [5.207414, 5.625971, 22.55203], [5.207414, 5.625971, 30.919498], [5.207414, 5.625971, 39.286966], [5.207414, 5.625971, 47.654434], [3.665086, 2.668471, 30.919498], [3.665086, 2.668471, 39.286966], [3.665086, 2.668471, 47.654434], [0.0, -0.0, 24.643897], [0.0, -0.0, 33.011364], [0.0, -0.0, 41.378833], [2.9575, 2.9575, 24.643897], [2.9575, 2.9575, 33.011364], [2.9575, 2.9575, 41.378833], [2.9575, 2.9575, 0.0], [0.0, -0.0, 28.82763], [0.0, -0.0, 37.195098], [0.0, -0.0, 45.562566], [2.9575, 2.9575, 28.82763], [2.9575, 2.9575, 37.195098], [2.9575, 2.9575, 45.562566], [3.028921, 5.651901, 26.735764], [3.028921, 5.651901, 35.103232], [3.028921, 5.651901, 43.4707], [5.843579, 2.694401, 26.735764], [5.843579, 2.694401, 35.103232], [5.843579, 2.694401, 43.4707], [2.886079, 0.263099, 22.55203], [2.886079, 0.263099, 30.919498], [2.886079, 0.263099, 39.286966], [2.886079, 0.263099, 47.654434], [0.071421, 3.220599, 30.919498], [0.071421, 3.220599, 39.286966], [0.071421, 3.220599, 47.654434]]}, "structure_after_relaxing_A": {"symbols": ["O", "O", "O", "O", "O", "O", "O", "O", "O", "O", "O", "O", "O", "O", "O", "O", "O", "O", "O", "O", "O", "O", "O", "O", "O", "O", "O", "O", "O", "O", "O", "O", "O", "Sn", "Sn", "Sn", "Sn", "Sn", "Sn", "Sn", "Sn", "Sn", "Sn", "Sn", "Ba", "Ba", "Ba", "Ba", "Ba", "Ba", "Ba", "Ba", "Ba", "Ba", "Ba", "O", "O", "O", "O", "O", "O", "O", "O", "O", "O", "O", "O", "O", "O", "O", "O", "O", "O", "O", "O", "O", "O", "O", "O", "O", "O", "O", "O", "O", "O", "O", "O", "O", "O", "O", "O", "O", "O", "O", "Lu", "Lu", "Lu", "Lu", "Lu", "Lu", "Lu", "Lu", "Lu", "Lu", "Lu", "Lu", "Lu", "La", "La", "La", "La", "La", "La", "La", "La", "La", "La", "La", "La", "La"], "cell": [[5.915, 0.0, 0.0], [0.0, 5.915, 0.0], [0.0, 0.0, 49.746301]], "positions": [[1.199934, 1.635398, 49.283553], [1.478736, 1.478783, 8.200425], [1.462061, 1.490719, 16.376767], [4.436236, 1.478717, 8.201051], [4.427361, 1.476144, 16.461369], [1.614593, 4.702526, 49.277955], [1.478764, 4.436283, 8.200425], [1.481795, 4.444151, 16.341013], [4.436264, 4.436217, 8.201051], [4.440438, 4.426323, 16.441254], [6.124116, 5.932752, 2.013573], [5.914972, 5.914656, 10.250922], [6.044546, 5.860449, 18.454571], [2.786809, 2.96233, 2.096515], [2.957528, 2.957156, 10.250922], [2.799988, 2.992896, 18.456068], [1.499049, 1.435779, 4.19387], [1.478736, 1.478783, 12.30142], [1.543518, 1.398355, 20.654769], [4.455254, 1.471258, 4.035712], [4.436236, 1.478717, 12.300794], [4.466864, 1.509959, 20.285439], [1.449258, 4.405877, 4.192319], [1.478764, 4.436283, 12.30142], [1.504791, 4.467161, 20.716075], [4.433634, 4.439699, 4.033744], [4.436264, 4.436217, 12.300794], [4.359179, 4.503083, 20.428737], [-0.057042, -0.004858, 6.156333], [2.8e-05, 0.000344, 14.351291], [3.014297, 2.953446, 6.151423], [2.957472, 2.957844, 14.351291], [3.19711, 2.691673, 22.489431], [-0.060546, 0.008711, -0.080367], [0.0, 0.0, 8.200738], [0.006392, -0.00272, 16.401679], [2.9575, 2.9575, 8.200738], [2.940559, 2.961378, 16.400961], [0.019116, -0.014597, 4.093079], [0.0, 0.0, 12.301107], [-0.020405, 0.010148, 20.503845], [2.939984, 2.943556, 4.106872], [2.9575, 2.9575, 12.301107], [2.973549, 2.96707, 20.500128], [2.964672, 5.88397, 2.110795], [2.957138, 5.914895, 10.250922], [2.94757, 5.919876, 18.445039], [-0.009927, 2.913411, 2.099988], [0.000362, 2.957395, 10.250922], [-0.009415, 2.965925, 18.42837], [2.965633, -0.00783, 6.157115], [2.957862, 0.000105, 14.351291], [5.90803, 2.949625, 6.155578], [5.914638, 2.957605, 14.351291], [5.92096, 3.01444, 22.548973], [1.101507, 1.872809, 24.48301], [1.164442, 1.797795, 32.480447], [1.167296, 1.803452, 40.844579], [4.116392, 1.12083, 24.958485], [4.121942, 1.159705, 33.542282], [4.136492, 1.187276, 41.922794], [4.197883, 1.163393, 0.119192], [1.984111, 4.897978, 24.155765], [1.793058, 4.755295, 32.480447], [1.787698, 4.761339, 40.844076], [4.775277, 4.11676, 25.118917], [4.750558, 4.117205, 33.542282], [4.732268, 4.14681, 41.932616], [4.74747, 4.202025, 0.099414], [0.717587, 0.221985, 26.755577], [0.707586, 0.289029, 35.103232], [0.721979, 0.310225, 43.459648], [2.290613, 3.293742, 26.746809], [2.249914, 3.246529, 35.103232], [2.234962, 3.264818, 43.455509], [1.200216, 1.785891, 29.353255], [1.164442, 1.797795, 37.726016], [1.141334, 1.83513, 46.094275], [4.165222, 1.195957, 28.214577], [4.121942, 1.159705, 36.664182], [4.124426, 1.166828, 45.037028], [1.77817, 4.730177, 29.402196], [1.793058, 4.755295, 37.726016], [1.843252, 4.810382, 46.069087], [4.753692, 4.141394, 28.27196], [4.750558, 4.117205, 36.664182], [4.774681, 4.113646, 45.079646], [5.506622, 5.946076, 22.497618], [5.201117, 5.630114, 30.920671], [5.207414, 5.625971, 39.286966], [5.318887, 5.718801, 47.634487], [3.683534, 2.66329, 30.918884], [3.665086, 2.668471, 39.286966], [3.577783, 2.706602, 47.599014], [0.096424, -0.026109, 24.674358], [0.0, 0.0, 33.011364], [0.001356, 0.01043, 41.373283], [2.9256, 2.951196, 24.679926], [2.9575, 2.9575, 33.011364], [2.953482, 2.968204, 41.373307], [2.990355, 2.98847, -0.045284], [0.008163, -0.001944, 28.825745], [0.0, 0.0, 37.195098], [0.033493, 0.014341, 45.536712], [2.990349, 2.97342, 28.826694], [2.9575, 2.9575, 37.195098], [2.92607, 2.970892, 45.53384], [3.074892, 5.667901, 26.664046], [3.028921, 5.651901, 35.103232], [3.038335, 5.665101, 43.470991], [5.895693, 2.687327, 26.700402], [5.843579, 2.694401, 35.103232], [5.827988, 2.703808, 43.472941], [3.036796, 0.16906, 22.526147], [2.880679, 0.26379, 30.919959], [2.886079, 0.263099, 39.286966], [2.906313, 0.274162, 47.674329], [0.095423, 3.224368, 30.904668], [0.071421, 3.220599, 39.286966], [-0.009016, 3.202715, 47.671609]]}}, "run_times": ["r²SCAN relaxation of a strained layer in the DFT code, 4 runs (20 atoms): 32 to 96 s each on 16 vCPUs (AMD EPYC, Intel Xeon).", "r²SCAN bands and permittivity of a strained layer in the DFT code, 2 runs (20 atoms): 141 to 189 s each on 16 vCPUs (AMD EPYC, Intel Xeon).", "r²SCAN, HSE06, dielectric-dependent hybrid and spin–orbit levels of a strained layer in the DFT code, 2 runs (20 atoms): 180 to 234 s each on 16 vCPUs (AMD EPYC, Intel Xeon).", "r²SCAN relaxation of the superlattice (120 atoms): 563 s on 16 vCPUs (Intel Xeon)."]}